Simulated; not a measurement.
{"material": "monolayer PdSe₂ on Ti(0001)", "family": "contacts to monolayer semiconductors", "design": {"channel": "PdSe2", "contact": "Ti", "face": null}, "system": "monolayer PdSe₂ on Ti(0001)", "channel": "PdSe₂", "contact": "Ti", "contact_structure": "hcp", "contact_face": "(0001)", "method": "One unstrained sheet on a slab of the contact, relaxed in r²SCAN+rVV10 by our DFT code, with 0.1 eV of Gaussian smearing, from a structure that the learned potential PET-MAD had chosen and relaxed. The free sheet's HSE06 band edges, with spin–orbit shifts from r²SCAN in VASP, are placed by the electrostatic potential at the sheet's innermost atoms. The values are the cells' weighted mean.", "check_against_measurements": {"summary": "Against published spectra of 18 monolayers on clean conductors (such as those of Bruix et al.), hole barriers were 0.20 eV off (root mean square, and 0.64 at worst), and the change from one channel to another 0.13 eV off, while three monolayer transistors' electron barriers (Xing et al. and Liu et al.) were 0.16 to 0.63 eV under the calculated ones. The change from one contact to another is much less sure: in those spectra it was 0.23 eV off, no better than predicting no change (0.20), and in devices, mostly of thicker flakes that were calculated as one sheet, it was 0.34 eV off against 0.42, a gain that rests on one laboratory's series, with only 5 of 14 large calculated changes measured at half their size or more. One more measured contact gave no result, as its relaxation didn't settle. A later comparison, with one spectrum each of MoSSe, WSSe, PtTe₂, phosphorene, arsenene and PbI₂ (such as that of Sakano et al.), was worse: their hole barriers were 0.38 eV off (0.73 for phosphorene), and a change of channel 0.41 eV, against 0.73 for predicting none. Beyond those, only the dichalcogenides of Mo and W, PtSe₂, InSe and GaSe were compared. The other properties, the metallic compounds and most of the other contacts weren't.", "properties": {"electron barrier": {"bar": "missed, with an error of 0.23 eV in a change of contact in spectra, against 0.20 for predicting no change, though it met the bar in devices and, over all the spectra, for a change of channel", "least_change_taken_as_resolved": "0.45 eV"}, "hole barrier": {"bar": "missed, with an error of 0.23 eV in a change of contact in spectra, against 0.20 for predicting no change, though it met the bar in devices and, over all the spectra, for a change of channel", "least_change_taken_as_resolved": "0.45 eV"}}, "failed": {"a barrier's change between two contacts, against spectra": "an error in a change of 0.23 eV, against a bar of 0.40 and 0.20 for predicting no change, though it beat that against devices"}}, "limits": "This is an ideal, clean and static contact to an undoped sheet, unlike a metal that is evaporated straight onto one. The free sheet's edges are moved rigidly, which leaves out the contact's screening of the gap and the mixing of their states. Barriers read from transistors can be far lower. Only pure Fe, Co and Ni have spin, and no charge density wave is looked for, though a contact's free top layer can relax into one. The sheet can shift one thin slab's work function by up to about 0.3 eV.", "caution": "Some of these results are doubtful; see the notes after them.", "definitions": "The electron barrier is the sheet's conduction edge less the Fermi level, and the hole barrier the Fermi level less its valence edge. The spacing is between the two facing planes of atoms. The work of separation parts the two without letting either relax.", "free_sheet": {"structure": "pentagonal", "lattice_A": [5.642, 5.847], "ionisation_energy_eV": 5.971, "electron_affinity_eV": 3.726}, "values": {"electron_barrier_eV": 1.079, "hole_barrier_eV": 1.166, "work_function_of_slab_underside_eV": 4.64, "vacuum_level_change_on_adding_sheet_eV": 0.542, "rigid_work_of_separation_J_per_m2": 5.184, "spacing_between_outer_planes_A": 2.024}, "cells": [{"contact_thickness": "4 planes", "contact_strains": [0.0266, -0.0382], "area_A2": 131.93, "weight": 0.5, "values": {"electron_barrier_eV": 1.052, "hole_barrier_eV": 1.193, "work_function_of_slab_underside_eV": 4.632, "vacuum_level_change_on_adding_sheet_eV": 0.59, "rigid_work_of_separation_J_per_m2": 5.17, "spacing_between_outer_planes_A": 2.027}, "largest_force_eV_per_A": 0.037, "structure_from_learned_potential": {"cell_A": [[0.0, 5.847, 0.0], [-22.566, 0.0, 0.0], [0.0, 0.0, 25.952]], "symbols": ["Se", "Se", "Pd", "Pd", "Se", "Se", "Se", "Se", "Pd", "Pd", "Se", "Se", "Se", "Se", "Pd", "Pd", "Se", "Se", "Se", "Se", "Pd", "Pd", "Se", "Se", "Ti", "Ti", "Ti", "Ti", "Ti", "Ti", "Ti", "Ti", "Ti", "Ti", "Ti", "Ti", "Ti", "Ti", "Ti", "Ti", "Ti", "Ti", "Ti", "Ti", "Ti", "Ti", "Ti", "Ti", "Ti", "Ti", "Ti", "Ti", "Ti", "Ti", "Ti", "Ti", "Ti", "Ti", "Ti", "Ti", "Ti", "Ti", "Ti", "Ti", "Ti", "Ti", "Ti", "Ti", "Ti", "Ti", "Ti", "Ti", "Ti", "Ti", "Ti", "Ti", "Ti", "Ti", "Ti", "Ti", "Ti", "Ti", "Ti", "Ti", "Ti", "Ti", "Ti", "Ti", "Ti", "Ti", "Ti", "Ti", "Ti", "Ti", "Ti", "Ti"], "positions_A": [[-38.325, 2.586, 18.771], [-37.646, 6.036, 18.952], [-36.984, 4.108, 17.43], [-33.905, 7.357, 16.169], [-36.28, 8.072, 15.874], [-35.377, 5.225, 15.893], [-32.764, 3.845, 15.93], [-32.569, 6.91, 18.188], [-31.499, 6.061, 16.153], [-27.998, 7.143, 15.979], [-30.248, 8.196, 16.055], [-29.19, 5.011, 16.006], [-26.182, 2.981, 15.859], [-25.755, 5.858, 15.896], [-23.749, 4.249, 16.026], [-20.741, 6.625, 16.207], [-23.054, 7.516, 15.971], [-21.261, 4.239, 15.952], [-20.459, 0.819, 18.801], [-18.578, 5.409, 18.606], [-18.688, 4.838, 16.131], [-16.807, 6.676, 17.327], [-18.46, 7.865, 15.827], [-16.297, 4.567, 15.73], [0.028, 0.114, 14.011], [0.042, 3.086, 13.866], [-2.456, 1.48, 13.951], [-2.516, 4.369, 13.821], [-5.058, 2.727, 13.792], [-7.48, 1.045, 13.895], [-5.008, 5.595, 13.892], [-7.594, 4.045, 13.928], [-9.968, 2.333, 13.93], [-12.547, 0.799, 13.814], [-10.085, 5.323, 13.872], [-12.438, 3.607, 14.035], [-15.092, 2.147, 13.842], [-17.513, 0.465, 13.97], [-14.898, 5.092, 13.857], [-17.589, 3.424, 13.85], [-20.077, 1.784, 13.843], [-20.037, 4.768, 13.824], [-1.672, 5.738, 11.624], [-1.672, 2.815, 11.624], [-4.179, 1.191, 11.624], [-4.179, 4.114, 11.624], [-6.686, 2.49, 11.624], [-9.194, 0.866, 11.624], [-6.686, 5.414, 11.624], [-9.194, 3.789, 11.624], [-11.701, 2.165, 11.624], [-14.208, 0.541, 11.624], [-11.701, 5.089, 11.624], [-14.208, 3.465, 11.624], [-16.716, 1.841, 11.624], [-19.223, 0.216, 11.624], [-16.716, 4.764, 11.624], [-19.223, 3.14, 11.624], [-21.73, 1.516, 11.624], [-21.73, 4.439, 11.624], [0.0, 0.0, 9.189], [0.0, 2.923, 9.189], [-2.507, 1.299, 9.189], [-2.507, 4.222, 9.189], [-5.015, 2.598, 9.189], [-7.522, 0.974, 9.189], [-5.015, 5.522, 9.189], [-7.522, 3.898, 9.189], [-10.029, 2.274, 9.189], [-12.537, 0.65, 9.189], [-10.029, 5.197, 9.189], [-12.537, 3.573, 9.189], [-15.044, 1.949, 9.189], [-17.552, 0.325, 9.189], [-15.044, 4.872, 9.189], [-17.552, 3.248, 9.189], [-20.059, 1.624, 9.189], [-20.059, 4.547, 9.189], [-1.672, 5.738, 7.0], [-1.672, 2.815, 7.0], [-4.179, 1.191, 7.0], [-4.179, 4.114, 7.0], [-6.686, 2.49, 7.0], [-9.194, 0.866, 7.0], [-6.686, 5.414, 7.0], [-9.194, 3.789, 7.0], [-11.701, 2.165, 7.0], [-14.208, 0.541, 7.0], [-11.701, 5.089, 7.0], [-14.208, 3.465, 7.0], [-16.716, 1.841, 7.0], [-19.223, 0.216, 7.0], [-16.716, 4.764, 7.0], [-19.223, 3.14, 7.0], [-21.73, 1.516, 7.0], [-21.73, 4.439, 7.0]]}, "structure_after_dft": {"cell_A": [[0.0, 5.847, 0.0], [-22.566, 0.0, 0.0], [0.0, 0.0, 25.952]], "symbols": ["Se", "Se", "Pd", "Pd", "Se", "Se", "Se", "Se", "Pd", "Pd", "Se", "Se", "Se", "Se", "Pd", "Pd", "Se", "Se", "Se", "Se", "Pd", "Pd", "Se", "Se", "Ti", "Ti", "Ti", "Ti", "Ti", "Ti", "Ti", "Ti", "Ti", "Ti", "Ti", "Ti", "Ti", "Ti", "Ti", "Ti", "Ti", "Ti", "Ti", "Ti", "Ti", "Ti", "Ti", "Ti", "Ti", "Ti", "Ti", "Ti", "Ti", "Ti", "Ti", "Ti", "Ti", "Ti", "Ti", "Ti", "Ti", "Ti", "Ti", "Ti", "Ti", "Ti", "Ti", "Ti", "Ti", "Ti", "Ti", "Ti", "Ti", "Ti", "Ti", "Ti", "Ti", "Ti", "Ti", "Ti", "Ti", "Ti", "Ti", "Ti", "Ti", "Ti", "Ti", "Ti", "Ti", "Ti", "Ti", "Ti", "Ti", "Ti", "Ti", "Ti"], "positions_A": [[-38.51, 2.703, 19.217], [-37.404, 6.373, 19.107], [-37.428, 4.263, 17.717], [-34.065, 7.352, 16.001], [-36.51, 8.371, 15.915], [-35.824, 5.408, 15.81], [-33.128, 3.817, 15.888], [-33.041, 6.377, 17.998], [-31.614, 5.969, 16.04], [-28.068, 7.229, 15.974], [-30.383, 8.224, 15.94], [-29.24, 5.064, 15.962], [-26.353, 3.237, 15.849], [-25.789, 6.088, 15.912], [-23.89, 4.158, 16.0], [-20.631, 6.634, 16.029], [-23.043, 7.432, 15.892], [-21.369, 4.248, 15.894], [-20.435, 0.907, 18.59], [-18.554, 5.468, 18.596], [-18.787, 4.664, 16.146], [-16.631, 6.889, 17.502], [-18.392, 7.945, 15.89], [-16.423, 5.008, 15.814], [0.03, 0.085, 13.923], [0.038, 3.077, 13.849], [-2.452, 1.54, 13.926], [-2.533, 4.429, 13.812], [-5.06, 2.736, 13.777], [-7.449, 1.024, 13.851], [-5.011, 5.579, 13.893], [-7.575, 4.033, 13.872], [-9.905, 2.365, 13.917], [-12.589, 0.837, 13.767], [-10.072, 5.346, 13.815], [-12.469, 3.68, 14.082], [-15.093, 2.057, 13.817], [-17.564, 0.502, 13.902], [-15.018, 4.994, 13.821], [-17.562, 3.487, 13.895], [-20.035, 1.828, 13.81], [-20.043, 4.778, 13.786], [-1.672, 5.738, 11.632], [-1.672, 2.815, 11.632], [-4.179, 1.191, 11.632], [-4.179, 4.114, 11.632], [-6.686, 2.49, 11.632], [-9.194, 0.866, 11.632], [-6.686, 5.414, 11.632], [-9.194, 3.789, 11.632], [-11.701, 2.165, 11.632], [-14.208, 0.541, 11.632], [-11.701, 5.089, 11.632], [-14.208, 3.465, 11.632], [-16.716, 1.841, 11.632], [-19.223, 0.216, 11.632], [-16.716, 4.764, 11.632], [-19.223, 3.14, 11.632], [-21.73, 1.516, 11.632], [-21.73, 4.439, 11.632], [0.0, 0.0, 9.205], [0.0, 2.923, 9.205], [-2.507, 1.299, 9.205], [-2.507, 4.222, 9.205], [-5.015, 2.598, 9.205], [-7.522, 0.974, 9.205], [-5.015, 5.522, 9.205], [-7.522, 3.898, 9.205], [-10.029, 2.274, 9.205], [-12.537, 0.65, 9.205], [-10.029, 5.197, 9.205], [-12.537, 3.573, 9.205], [-15.044, 1.949, 9.205], [-17.552, 0.325, 9.205], [-15.044, 4.872, 9.205], [-17.552, 3.248, 9.205], [-20.059, 1.624, 9.205], [-20.059, 4.547, 9.205], [-1.672, 5.738, 7.043], [-1.672, 2.815, 7.043], [-4.179, 1.191, 7.043], [-4.179, 4.114, 7.043], [-6.686, 2.49, 7.043], [-9.194, 0.866, 7.043], [-6.686, 5.414, 7.043], [-9.194, 3.789, 7.043], [-11.701, 2.165, 7.043], [-14.208, 0.541, 7.043], [-11.701, 5.089, 7.043], [-14.208, 3.465, 7.043], [-16.716, 1.841, 7.043], [-19.223, 0.216, 7.043], [-16.716, 4.764, 7.043], [-19.223, 3.14, 7.043], [-21.73, 1.516, 7.043], [-21.73, 4.439, 7.043]]}}, {"contact_thickness": "5 planes", "contact_strains": [0.0266, -0.0382], "area_A2": 131.93, "weight": 0.5, "values": {"electron_barrier_eV": 1.105, "hole_barrier_eV": 1.14, "work_function_of_slab_underside_eV": 4.648, "vacuum_level_change_on_adding_sheet_eV": 0.493, "rigid_work_of_separation_J_per_m2": 5.197, "spacing_between_outer_planes_A": 2.02}, "largest_force_eV_per_A": 0.029, "structure_from_learned_potential": {"cell_A": [[0.0, 5.847, 0.0], [-22.566, 0.0, 0.0], [0.0, 0.0, 28.303]], "symbols": ["Se", "Se", "Pd", "Pd", "Se", "Se", "Se", "Se", "Pd", "Pd", "Se", "Se", "Se", "Se", "Pd", "Pd", "Se", "Se", "Se", "Se", "Pd", "Pd", "Se", "Se", "Ti", "Ti", "Ti", "Ti", "Ti", "Ti", "Ti", "Ti", "Ti", "Ti", "Ti", "Ti", "Ti", "Ti", "Ti", "Ti", "Ti", "Ti", "Ti", "Ti", "Ti", "Ti", "Ti", "Ti", "Ti", "Ti", "Ti", "Ti", "Ti", "Ti", "Ti", "Ti", "Ti", "Ti", "Ti", "Ti", "Ti", "Ti", "Ti", "Ti", "Ti", "Ti", "Ti", "Ti", "Ti", "Ti", "Ti", "Ti", "Ti", "Ti", "Ti", "Ti", "Ti", "Ti", "Ti", "Ti", "Ti", "Ti", "Ti", "Ti", "Ti", "Ti", "Ti", "Ti", "Ti", "Ti", "Ti", "Ti", "Ti", "Ti", "Ti", "Ti", "Ti", "Ti", "Ti", "Ti", "Ti", "Ti", "Ti", "Ti", "Ti", "Ti", "Ti", "Ti", "Ti", "Ti", "Ti", "Ti", "Ti", "Ti"], "positions_A": [[-37.976, 5.405, 20.951], [-37.13, 9.088, 20.944], [-36.437, 8.674, 18.367], [-33.918, 10.124, 19.321], [-35.882, 11.159, 18.165], [-34.066, 7.925, 18.185], [-33.417, 5.94, 21.062], [-32.449, 9.581, 21.303], [-32.078, 7.522, 19.738], [-28.877, 10.64, 18.431], [-31.263, 11.513, 18.171], [-30.422, 8.584, 18.215], [-27.76, 7.114, 18.232], [-27.56, 10.258, 20.485], [-26.481, 9.33, 18.507], [-22.964, 10.371, 18.368], [-25.196, 11.429, 18.45], [-24.192, 8.261, 18.368], [-21.269, 6.309, 18.153], [-20.722, 9.116, 18.248], [-18.609, 7.644, 18.357], [-16.288, 9.676, 19.233], [-18.165, 10.846, 18.22], [-16.125, 7.435, 18.2], [-0.065, 0.123, 16.12], [-22.558, 2.97, 16.266], [-2.589, 1.441, 16.286], [-2.439, 4.309, 16.265], [-5.028, 2.78, 16.176], [-7.369, 1.073, 16.352], [-4.921, 5.604, 16.234], [-7.528, 4.087, 16.119], [-9.921, 2.46, 16.343], [-12.557, 0.868, 16.22], [-10.061, 5.376, 16.154], [-12.464, 3.765, 16.238], [-15.01, 2.156, 16.068], [-17.52, 0.493, 16.17], [-15.036, 4.993, 16.339], [-17.49, 3.36, 16.357], [-20.053, 1.761, 16.17], [-20.033, 4.707, 16.296], [-1.672, 5.738, 13.959], [-1.672, 2.815, 13.959], [-4.179, 1.191, 13.959], [-4.179, 4.114, 13.959], [-6.686, 2.49, 13.959], [-9.194, 0.866, 13.959], [-6.686, 5.414, 13.959], [-9.194, 3.789, 13.959], [-11.701, 2.165, 13.959], [-14.208, 0.541, 13.959], [-11.701, 5.089, 13.959], [-14.208, 3.465, 13.959], [-16.716, 1.841, 13.959], [-19.223, 0.216, 13.959], [-16.716, 4.764, 13.959], [-19.223, 3.14, 13.959], [-21.73, 1.516, 13.959], [-21.73, 4.439, 13.959], [0.0, 0.0, 11.588], [-22.566, 2.923, 11.588], [-2.507, 1.299, 11.588], [-2.507, 4.222, 11.588], [-5.015, 2.598, 11.588], [-7.522, 0.974, 11.588], [-5.015, 5.522, 11.588], [-7.522, 3.898, 11.588], [-10.029, 2.274, 11.588], [-12.537, 0.65, 11.588], [-10.029, 5.197, 11.588], [-12.537, 3.573, 11.588], [-15.044, 1.949, 11.588], [-17.552, 0.325, 11.588], [-15.044, 4.872, 11.588], [-17.552, 3.248, 11.588], [-20.059, 1.624, 11.588], [-20.059, 4.547, 11.588], [-1.672, 5.738, 9.193], [-1.672, 2.815, 9.193], [-4.179, 1.191, 9.193], [-4.179, 4.114, 9.193], [-6.686, 2.49, 9.193], [-9.194, 0.866, 9.193], [-6.686, 5.414, 9.193], [-9.194, 3.789, 9.193], [-11.701, 2.165, 9.193], [-14.208, 0.541, 9.193], [-11.701, 5.089, 9.193], [-14.208, 3.465, 9.193], [-16.716, 1.841, 9.193], [-19.223, 0.216, 9.193], [-16.716, 4.764, 9.193], [-19.223, 3.14, 9.193], [-21.73, 1.516, 9.193], [-21.73, 4.439, 9.193], [0.0, 0.0, 7.0], [-22.566, 2.923, 7.0], [-2.507, 1.299, 7.0], [-2.507, 4.222, 7.0], [-5.015, 2.598, 7.0], [-7.522, 0.974, 7.0], [-5.015, 5.522, 7.0], [-7.522, 3.898, 7.0], [-10.029, 2.274, 7.0], [-12.537, 0.65, 7.0], [-10.029, 5.197, 7.0], [-12.537, 3.573, 7.0], [-15.044, 1.949, 7.0], [-17.552, 0.325, 7.0], [-15.044, 4.872, 7.0], [-17.552, 3.248, 7.0], [-20.059, 1.624, 7.0], [-20.059, 4.547, 7.0]]}, "structure_after_dft": {"cell_A": [[0.0, 5.847, 0.0], [-22.566, 0.0, 0.0], [0.0, 0.0, 28.303]], "symbols": ["Se", "Se", "Pd", "Pd", "Se", "Se", "Se", "Se", "Pd", "Pd", "Se", "Se", "Se", "Se", "Pd", "Pd", "Se", "Se", "Se", "Se", "Pd", "Pd", "Se", "Se", "Ti", "Ti", "Ti", "Ti", "Ti", "Ti", "Ti", "Ti", "Ti", "Ti", "Ti", "Ti", "Ti", "Ti", "Ti", "Ti", "Ti", "Ti", "Ti", "Ti", "Ti", "Ti", "Ti", "Ti", "Ti", "Ti", "Ti", "Ti", "Ti", "Ti", "Ti", "Ti", "Ti", "Ti", "Ti", "Ti", "Ti", "Ti", "Ti", "Ti", "Ti", "Ti", "Ti", "Ti", "Ti", "Ti", "Ti", "Ti", "Ti", "Ti", "Ti", "Ti", "Ti", "Ti", "Ti", "Ti", "Ti", "Ti", "Ti", "Ti", "Ti", "Ti", "Ti", "Ti", "Ti", "Ti", "Ti", "Ti", "Ti", "Ti", "Ti", "Ti", "Ti", "Ti", "Ti", "Ti", "Ti", "Ti", "Ti", "Ti", "Ti", "Ti", "Ti", "Ti", "Ti", "Ti", "Ti", "Ti", "Ti", "Ti"], "positions_A": [[-38.286, 5.148, 20.966], [-37.255, 8.943, 20.846], [-36.46, 8.715, 18.334], [-33.69, 10.239, 19.115], [-35.836, 11.169, 18.168], [-34.106, 7.951, 18.15], [-33.582, 5.776, 21.189], [-32.257, 9.682, 21.182], [-32.342, 7.498, 19.945], [-28.979, 10.524, 18.351], [-31.358, 11.552, 18.223], [-30.659, 8.561, 18.17], [-28.001, 6.992, 18.204], [-27.925, 9.616, 20.369], [-26.536, 9.163, 18.392], [-23.02, 10.339, 18.321], [-25.294, 11.39, 18.29], [-24.202, 8.216, 18.346], [-21.378, 6.372, 18.094], [-20.689, 9.169, 18.251], [-18.494, 7.852, 18.289], [-16.345, 9.612, 19.02], [-18.216, 10.921, 18.162], [-16.019, 7.228, 18.194], [-0.101, 0.056, 16.086], [-22.556, 2.872, 16.248], [-2.578, 1.394, 16.222], [-2.446, 4.232, 16.176], [-5.045, 2.744, 16.152], [-7.417, 1.08, 16.338], [-4.902, 5.59, 16.211], [-7.589, 4.08, 16.103], [-10.008, 2.467, 16.203], [-12.582, 0.89, 16.171], [-10.081, 5.384, 16.185], [-12.477, 3.771, 16.196], [-15.031, 2.198, 16.066], [-17.513, 0.543, 16.154], [-15.026, 5.03, 16.292], [-17.517, 3.412, 16.245], [-20.075, 1.758, 16.171], [-20.057, 4.706, 16.254], [-1.672, 5.738, 13.945], [-1.672, 2.815, 13.945], [-4.179, 1.191, 13.945], [-4.179, 4.114, 13.945], [-6.686, 2.49, 13.945], [-9.194, 0.866, 13.945], [-6.686, 5.414, 13.945], [-9.194, 3.789, 13.945], [-11.701, 2.165, 13.945], [-14.208, 0.541, 13.945], [-11.701, 5.089, 13.945], [-14.208, 3.465, 13.945], [-16.716, 1.841, 13.945], [-19.223, 0.216, 13.945], [-16.716, 4.764, 13.945], [-19.223, 3.14, 13.945], [-21.73, 1.516, 13.945], [-21.73, 4.439, 13.945], [0.0, 0.0, 11.607], [-22.566, 2.923, 11.607], [-2.507, 1.299, 11.607], [-2.507, 4.222, 11.607], [-5.015, 2.598, 11.607], [-7.522, 0.974, 11.607], [-5.015, 5.522, 11.607], [-7.522, 3.898, 11.607], [-10.029, 2.274, 11.607], [-12.537, 0.65, 11.607], [-10.029, 5.197, 11.607], [-12.537, 3.573, 11.607], [-15.044, 1.949, 11.607], [-17.552, 0.325, 11.607], [-15.044, 4.872, 11.607], [-17.552, 3.248, 11.607], [-20.059, 1.624, 11.607], [-20.059, 4.547, 11.607], [-1.672, 5.738, 9.222], [-1.672, 2.815, 9.222], [-4.179, 1.191, 9.222], [-4.179, 4.114, 9.222], [-6.686, 2.49, 9.222], [-9.194, 0.866, 9.222], [-6.686, 5.414, 9.222], [-9.194, 3.789, 9.222], [-11.701, 2.165, 9.222], [-14.208, 0.541, 9.222], [-11.701, 5.089, 9.222], [-14.208, 3.465, 9.222], [-16.716, 1.841, 9.222], [-19.223, 0.216, 9.222], [-16.716, 4.764, 9.222], [-19.223, 3.14, 9.222], [-21.73, 1.516, 9.222], [-21.73, 4.439, 9.222], [0.0, 0.0, 7.056], [-22.566, 2.923, 7.056], [-2.507, 1.299, 7.056], [-2.507, 4.222, 7.056], [-5.015, 2.598, 7.056], [-7.522, 0.974, 7.056], [-5.015, 5.522, 7.056], [-7.522, 3.898, 7.056], [-10.029, 2.274, 7.056], [-12.537, 0.65, 7.056], [-10.029, 5.197, 7.056], [-12.537, 3.573, 7.056], [-15.044, 1.949, 7.056], [-17.552, 0.325, 7.056], [-15.044, 4.872, 7.056], [-17.552, 3.248, 7.056], [-20.059, 1.624, 7.056], [-20.059, 4.547, 7.056]]}}], "notes_on_the_results": {"notes": ["a bond in the sheet has changed by over 10%, so the barriers only say where the free sheet's edges would lie"]}, "run_times": ["starting structure from the learned potential PET-MAD, 2 runs (96 to 114 atoms): 143 to 160 s each on 16 vCPUs (AMD EPYC).", "r²SCAN+rVV10 relaxation in our DFT code, 2 runs (96 to 114 atoms): 1,775 to 2,778 s each on 60 vCPUs (AMD EPYC).", "r²SCAN+rVV10 single point in our DFT code, 2 runs (96 to 114 atoms): 120 to 375 s each on 60 vCPUs (AMD EPYC, Intel Xeon).", "r²SCAN+rVV10 single points on the whole and its two parts in our DFT code, 2 runs (96 to 114 atoms): 362 to 747 s each on 60 vCPUs (Intel Xeon)."]}